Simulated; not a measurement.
{"formula": "ScMn4P2", "space_group": "P4_2/mnm", "property": "Bader charges", "method": {"name": "r²SCAN, with Bader's analysis of the density", "program": "our DFT code", "known_error": "In our tests on over 100 crystals, our DFT code's and VASP's mean charges of an element differed by 0.01 e in the median, and by about 0.3 e at most, in perchlorates, where our DFT code's match a calculation with all the electrons."}, "notes": ["A Bader charge is not an oxidation state: in a salt it's usually smaller, and in an alloy it also counts how the atoms share the space.", "Our own script averages the atoms' charges, and gives any maximum of the density on a bond between two like atoms of a non-metal or metalloid to those atoms.", "Electrons between the atoms, as in an electride, count as an atom's unless the density has a maximum there.", "The remaining notes are on the crystal's structure and ground state.", "r²SCAN can give a metal moments that are too large, or that the real one lacks, and can choose the wrong order."], "values": {"mean_charges_e": {"Sc": 1.59, "Mn": 0.33, "P": -1.46}, "mean_basin_volumes_Å3": {"Sc": 10.9, "Mn": 11.7, "P": 18.5}}, "structure": {"cell": {"a": 7.141, "c": 3.716}, "sites": [["Sc", "2a", 0, 0, 0], ["Mn", "8i", 0.1577, 0.5899, 0], ["P", "4f", 0.2938, 0.2938, 0]], "relaxed_in": "r²SCAN", "starting_structure": "a calculated one, made by putting other elements into a structure from the Materials Project or the Crystallography Open Database and relaxing it with the learned potential PET-OMat"}, "ground_state": {"method": "r²SCAN", "program": "our DFT code", "energy_above_hull_meV_per_atom": 40, "magnetic_order": "antiferromagnetic"}, "run_times": {"this_property": ["Our DFT code, r²SCAN single point with Bader charges (14 atoms, 448 k-points, spin-polarised): 49 s on 16 vCPUs (AMD EPYC)."]}}